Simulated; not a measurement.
{"formula": "SrAuScTe3", "space_group": "Pnma", "property": "band gap", "method": {"name": "HSE06, without phonons or spin–orbit coupling, but for the values that name the coupling", "program": "dft", "known_error": "In our tests on 150 semiconductors to which it gave 1 to 4 eV, HSE06 missed the measured gap by 0.3 eV on average, and was up to about 1 eV too narrow in ionic ones."}, "notes": ["The change that spin–orbit coupling makes to the gap is from HSE06 made self-consistent with it.", "In our tests on 16 gaps under 4 eV, HSE06 with the coupling was 0.2 eV narrower than measured on average, and it can be 1 eV narrower in an ionic crystal."], "caution": "The crystal's structure or ground state is in some doubt; see the notes after the results.", "structure": {"cell": {"a": 14.193, "b": 4.269, "c": 11.351}, "sites": [["Sr", "4c", 0.2176, 0.25, 0.0547], ["Au", "4c", 0.4925, 0.25, 0.5879], ["Sc", "4c", 0.0105, 0.25, 0.3293], ["Te", "4c", 0.1039, 0.25, 0.5621], ["Te", "4c", 0.3556, 0.25, 0.762], ["Te", "4c", 0.3805, 0.25, 0.3663]], "relaxed_in": "r²SCAN+rVV10", "starting_structure": "a calculated one from the Open Quantum Materials Database"}, "values": {"band_gap_eV": 1.0, "gap_type": "direct", "valence_top_at": "Γ", "conduction_bottom_at": "Γ", "least_direct_gap_eV": 1.0, "band_gap_with_spin_orbit_eV": 0.85, "least_direct_gap_with_spin_orbit_eV": 0.85}, "ground_state": {"method": "r²SCAN+rVV10", "program": "dft", "energy_above_hull_meV_per_atom": 21, "band_gap_eV": 0.59, "band_gap_with_spin_orbit_eV": 0.48, "magnetic_order": "none"}, "notes_on_the_results": {"notes": ["The coupling changes the ground state's gap by at most a third, and on average narrows its direct gaps by under a third of the least one, so the bands are taken not to be inverted by it.", "The remaining notes are on the crystal's structure and ground state.", "The ground state's band edges weren't searched for again with spin–orbit coupling, so its gap with that may be too wide."]}, "run_times": {"this_property": ["HSE06 single point with band energies, 2 runs (24 atoms): 28 s (12 k-points, bands at 4 k-points) and 63 s (24 k-points, bands at 3 k-points) on 32 vCPUs.", "HSE06+SOC single point (24 atoms, 24 k-points): 16 min on 32 vCPUs (Intel Xeon).", "Together these used 9.4 vCPU-hours."]}}